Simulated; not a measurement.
{"formula": "Mn4Ni15Ga", "space_group": "P4/mmm", "property": "plasma frequency and Fermi velocity", "method": {"name": "r²SCAN", "program": "The DFT code and BoltzTraP2 26.3.1", "known_error": "In our tests on 28 metals, its plasma frequencies missed the measured ones by 13% in the median and were mostly too high, most of all in the magnets Fe and FeSn, at 1.7 and 2.6 times the measured."}, "notes": ["BoltzTraP2 interpolated the bands from 11024 irreducible k-points. The sums over the Fermi surface are at 300 K, without spin–orbit coupling. The plasma frequency is Drude's, unscreened. All electrons are taken to have one mean free path λ, which isn't calculated. Correlations that make electrons heavier are left out.", "These are the figures of the magnetic order that is given, and can change much with that order.", "The remaining notes are on the crystal's structure and ground state.", "r²SCAN can give a metal moments that are too large, or that the real one lacks, and can choose the wrong order."], "structure": {"cell": {"a": 3.552, "c": 17.677}, "sites": [["Mn", "2g", 0, 0, 0.1993], ["Mn", "2g", 0, 0, 0.3998], ["Ni", "1c", 0.5, 0.5, 0], ["Ni", "2e", 0, 0.5, 0.5], ["Ni", "2h", 0.5, 0.5, 0.1988], ["Ni", "2h", 0.5, 0.5, 0.3997], ["Ni", "4i", 0, 0.5, 0.0991], ["Ni", "4i", 0, 0.5, 0.2994], ["Ga", "1a", 0, 0, 0]], "relaxed_in": "r²SCAN", "starting_structure": "a calculated one from the Alexandria database"}, "values": {"plasma_frequency_eV": 4.6, "rms_fermi_velocity_1e5_m_per_s": 4.35, "resistivity_times_mean_free_path_1e-16_ohm_m2": 12.0, "lowest_plasma_frequency_eV": 4.21, "highest_plasma_frequency_eV": 4.78, "resistivity_times_mean_free_path_along_best_axis_1e-16_ohm_m2": 10.7, "resistivity_times_mean_free_path_along_worst_axis_1e-16_ohm_m2": 16.0, "spin_polarisation_of_current_percent": 52}, "ground_state": {"method": "r²SCAN", "program": "dft", "energy_above_hull_meV_per_atom": 1, "magnetic_order": "ferromagnetic"}, "notes_on_the_results": {"notes": ["The plasma frequency is 4.78 eV in the ab plane and 4.21 along c, with a root mean square of 4.60.", "The resistivity times λ is 10.7 × 10⁻¹⁶ Ω m² in the ab plane and 16.0 along c, with a harmonic mean of 12.0.", "The mean plasma frequency is 4.01 eV for the majority spin and 2.25 eV for the minority spin, which add in squares. In these sums the two spins have 0.16 and 0.32 states per eV and atom, with root-mean-square velocities of 6.51 and 2.62 × 10⁵ m/s. With one relaxation time, the current's spin polarisation is 52%, in favour of the majority spin."]}, "run_times": {"this_property": ["r²SCAN single point with band energies, 101 runs (20 atoms, 968 k-points, spin-polarised): from 50 s (bands at 190 k-points) to 5.9 min (bands at 160 k-points) on 16 vCPUs, summing to 3.5 h.", "BoltzTraP2, band interpolation and Boltzmann transport, 5 runs (20 atoms): from 15 s (30 bands, 45 irreducible k-points) to 35 s (32 bands, 1,520 irreducible k-points) on 4 vCPUs (AMD EPYC), summing to 1.8 min.", "BoltzTraP2, band interpolation and Boltzmann transport, 2 runs (20 atoms, 32 bands): 1.7 min (4,023 irreducible k-points) and 11 min (11,024 irreducible k-points) on 32 vCPUs (AMD EPYC).", "Together these used 62 vCPU-hours."]}}